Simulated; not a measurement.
{"formula": "KGe(CO3)(PO4)", "space_group": "P2_1", "property": "band gap", "method": {"name": "HSE06, without phonons or spin–orbit coupling, but for the values that name the coupling", "program": "dft"}, "notes": ["HSE06's band edges were sought on its k-mesh, at points where the ground state's bands lie at or near their edges, and where its own levels pointed to a narrower gap. So a place that symmetry doesn't fix is usually taken from those bands, and is only rough.", "Coordinates of k are in the reciprocal axes of the conventional cell."], "structure": {"cell": {"a": 4.948, "b": 6.138, "c": 9.386, "beta": 98.93}, "sites": [["K", "2a", 0.0939, 0, 0.1513], ["Ge", "2a", 0.2727, 0.9316, 0.655], ["C", "2a", 0.462, 0.9286, 0.8998], ["P", "2a", 0.2979, 0.4295, 0.5618], ["O", "2a", 0.0904, 0.4284, 0.4239], ["O", "2a", 0.1956, 0.928, 0.8502], ["O", "2a", 0.2649, 0.2356, 0.6597], ["O", "2a", 0.2655, 0.625, 0.6586], ["O", "2a", 0.3986, 0.4271, 0.21], ["O", "2a", 0.4122, 0.9307, 0.481], ["O", "2a", 0.4366, 0.4294, 0.9725]], "relaxed_in": "r²SCAN", "starting_structure": "a calculated one from the Alexandria database"}, "values": {"band_gap_eV": 6.28, "gap_type": "indirect", "valence_top_at": "near k = (0.38, 0.4, 0.16)", "conduction_bottom_at": "Γ", "least_direct_gap_eV": 6.32, "least_direct_gap_at": "Γ", "band_gap_with_spin_orbit_eV": 6.29}, "ground_state": {"method": "r²SCAN", "program": "dft", "energy_above_hull_meV_per_atom": 12, "band_gap_eV": 5.03, "magnetic_order": "none"}, "notes_on_the_results": {"notes": ["The gap with spin–orbit coupling is HSE06's, plus the 0.01 eV that the coupling adds to the gap in r²SCAN on this structure."], "on_the_method": {"known_error": "In our tests on 19 crystals other than halides to which it gave over 6 eV, HSE06 missed the measured gap, mostly an edge of absorption, by 0.65 eV on average, and was usually too narrow."}}, "run_times": {"this_property": ["HSE06 single point with band energies (22 atoms, 24 k-points, bands at 5 k-points): 22 s on 16 vCPUs (AMD EPYC).", "r²SCAN+SOC single point with band energies (22 atoms, 36 k-points, with a search for the band edges over many further k-points): 94 s on 16 vCPUs (Intel Xeon).", "Together these used 31 vCPU-minutes.", "Of these, the runs added for a study of the band edges with spin–orbit coupling (methods run: r²SCAN+SOC) used 25 vCPU-minutes.", "A calculation may also rest on runs that weren't added for it."]}}